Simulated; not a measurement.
{"formula": "NaLi2BO3", "space_group": "P2_1/c", "property": "orbital make-up of the electronic states", "method": {"name": "r²SCAN, with Löwdin's projections of the states", "program": "our DFT code", "known_error": "In our tests on 61 crystals, our DFT code and VASP agreed within 0.05 eV on a centre and 1 point on a share nine times in ten, but another choice of orbitals often changes a share by 10 to 60% of itself, and typically moves a centre by 0.1 eV, or by 0.3 for an early metal's d and 0.7 for a metal's p."}, "notes": ["Our DFT code projects the states on free atoms' orbitals, made orthogonal by Löwdin's method, and our own script averages over energy, so counts and shares are approximate.", "A shell's centre is the mean energy of the middle 80% of its filled states, over all its element's atoms, and its marks are the means around their 10% and 90% points. Its count includes its share of the bonds, so a formally empty shell has one too.", "What a shell has below the lowest energy that is counted, as in the 2s bands of N, O and F, is left out, so its count can be short.", "Energies are from the valence-band top, and states are counted down to −12 eV. A shell may have gaps between its marks, so its centre is a mean and needn't be a level. Weight in a distant band can pull a mark far out, and the centre too.", "The shares of the highest filled and the lowest empty state are means over any states that are degenerate with them. Those within 0.3 eV can differ, since a flatter band nearby can outweigh that state.", "The remaining notes are on the crystal's structure and ground state.", "The gap in r²SCAN is typically 20 to 30% too narrow, by our tests."], "caution": "Some of these results are doubtful; see the notes after them.", "structure": {"cell": {"a": 4.898, "b": 12.005, "c": 9.538, "beta": 105.84}, "sites": [["Na", "4e", 0.028, 0.1961, 0.3222], ["Na", "4e", 0.3495, 0.6213, 0.6132], ["Li", "4e", 0.185, 0.148, 0.058], ["Li", "4e", 0.223, 0.1534, 0.6432], ["Li", "4e", 0.2414, 0.5038, 0.9803], ["Li", "4e", 0.4773, 0.6023, 0.2027], ["B", "4e", 0.0452, 0.0228, 0.7804], ["B", "4e", 0.3612, 0.7111, 0.9232], ["O", "4e", 0.1072, 0.7412, 0.9474], ["O", "4e", 0.1378, 0.5077, 0.1595], ["O", "4e", 0.1753, 0.0352, 0.1916], ["O", "4e", 0.1653, 0.1154, 0.8585], ["O", "4e", 0.4661, 0.7353, 0.3195], ["O", "4e", 0.4758, 0.1261, 0.4962]], "relaxed_in": "r²SCAN", "starting_structure": "a measured one from the Crystallography Open Database"}, "values": {"filled_shells": {"B 2p": {"electrons_per_atom": 1.1, "centre_eV": -4.15, "lower_mark_eV": -4.7, "upper_mark_eV": -3.3}, "O 2p": {"electrons_per_atom": 5.2, "centre_eV": -2.44, "lower_mark_eV": -5.1, "upper_mark_eV": -0.5}}, "shares_within_0.3_eV_of_the_valence_band_top_percent": {"O 2p": 98, "the rest": 2}, "shares_within_0.3_eV_of_the_conduction_band_bottom_percent": {"O 2p": 4, "B 2p": 1, "the rest": 95}, "shares_of_the_highest_filled_state_percent": {"O 2p": 99, "the rest": 1}, "shares_of_the_lowest_empty_state_percent": {"O 2p": 2, "B 2p": 1, "the rest": 97}}, "ground_state": {"method": "r²SCAN", "program": "our DFT code", "energy_above_hull_meV_per_atom": 0, "magnetic_order": "none"}, "notes_on_the_results": {"notes": ["The rest of the states lies in shells that aren't named, such as most elements' outer s, or in no orbital, as between the atoms. At the conduction-band bottom it is so large that the named shells are a poor description. Most metals' empty p shells aren't projected on, so their neighbours' counts and shares take in part of that weight."]}, "run_times": {"this_property": ["Our DFT code, r²SCAN single point with density of states (56 atoms, 54 k-points, 360-point k-mesh for the density of states): 1.9 min on 16 vCPUs (AMD EPYC)."]}}